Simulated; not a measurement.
{"formula": "Mg2MnTe3", "space_group": "Cc", "property": "altermagnetism and spin splitting", "method": {"name": "r²SCAN+rVV10", "program": "dft", "known_error": "Its classing of a given order agreed with a second analysis for all 137 antiferromagnets in our tests, so it is as sure as the calculated order and structure."}, "notes": ["The values leave out spin–orbit coupling.", "The remaining notes are on the crystal's structure and ground state.", "Without a U, the gap in r²SCAN+rVV10 of a compound with moments on an open d shell can be several times too narrow.", "With spin–orbit coupling a gap in r²SCAN+rVV10 is usually too narrow, so it needn't be nearer the real one than the gap without.", "r²SCAN+rVV10 can choose the wrong magnetic order, or give one to a crystal that really has none."], "caution": "The crystal's structure or ground state is in some doubt; see the notes after the results.", "values": {"is_altermagnet": false, "largest_spin_moment_within_a_sphere_μB": 4.38, "best_other_order_less_best_altermagnet_meV_per_magnetic_atom": -1.5}, "structure": {"cell": {"a": 7.832, "b": 13.558, "c": 7.817, "beta": 109.44}, "sites": [["Mg", "4a", 0, 0.0835, 0], ["Mg", "4a", -0.0004, 0.2514, 0.4998], ["Mn", "4a", 0.4997, 0.0822, 0.5], ["Te", "4a", 0.1217, 0.4197, 0.3702], ["Te", "4a", 0.1229, 0.2532, 0.8773], ["Te", "4a", 0.13, 0.0839, 0.3776]], "relaxed_in": "r²SCAN+rVV10", "starting_structure": "a calculated one from the Alexandria database"}, "ground_state": {"method": "r²SCAN+rVV10", "program": "dft", "energy_above_hull_meV_per_atom": 16, "magnetic_order": "antiferromagnetic"}, "notes_on_the_results": {"notes": ["In the calculated order, spins are opposed in all of the Mn–Mn pairs at 4.50 Å and in half at 6.41 Å. The real crystal's pattern can be another.", "It isn't an altermagnet, since a translation takes one spin's atoms to the other's, which makes the two spins' bands the same at every k-point. Of the orders that were searched, the best altermagnet lies 1.5 meV per Mn higher. That compares the best order of each sort on the structure and k-points of the search's rougher runs, and so leaves out what each gains by relaxing.", "The remaining notes are on the crystal's structure and ground state.", "The ground state's band edges weren't searched for again with spin–orbit coupling, so its gap with that may be too wide."]}}